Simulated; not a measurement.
{"formula": "Pr5B2C5", "space_group": "P4/ncc", "property": "surface energy and work function", "of": {"face": "(1 0 0)", "termination": "Pr, with C at 0.13 Å and B at 0.50 Å beneath it as cut"}, "method": {"name": "r²SCAN on a slab", "program": "our DFT code", "known_error": "In our r²SCAN tests, work functions were 0.2 eV too low on average and up to 0.7 (37 faces of 16 crystals), and five elements' mean surface energies within 21% of measurement; compounds' are untested."}, "notes": ["The surface stress is rough: in our test on one face of a metal, it went from 0.8 to 1.9 N/m with the mesh and the thickness.", "The slab is bare and stoichiometric. A learned potential (PET-OMat) chose its cut and starting positions, from which r²SCAN relaxed it. A reconstruction may have been missed, and no other thickness was tried.", "The remaining notes are on the crystal's structure and ground state.", "Pr is calculated as trivalent, with its 4f electrons held in the core, so their moment and levels are left out. Its PAW file is pslibrary's, regenerated with an added f projector that was set by agreement with VASP."], "caution": "Some of these results are doubtful; see the notes after them.", "values": {"surface_energy_J_per_m2": 1.31, "work_function_eV": 2.62, "tensile_surface_stress_averaged_over_directions_N_per_m": 1.0, "outer_atoms_move_out_from_slab_middle_A": {"Pr": -0.18}}, "structure": {"origin_choice": 2, "cell": {"a": 8.692, "c": 11.072}, "sites": [["Pr", "4c", 0.25, 0.25, 0.1441], ["Pr", "16g", 0.0361, 0.6571, 0.1015], ["B", "8f", 0.0939, 0.9061, 0.25], ["C", "4c", 0.25, 0.25, 0.405], ["C", "16g", 0.0506, 0.6455, 0.8707]], "relaxed_in": "r²SCAN", "starting_structure": "a measured one from the Crystallography Open Database", "slab": {"atoms": 96, "thickness_A": 17.4, "surface_cell": {"a": 8.69, "b": 11.07, "gamma": 90.0}}}, "ground_state": {"method": "r²SCAN", "program": "our DFT code", "energy_above_hull_meV_per_atom": 9, "magnetic_order_without_4f_moments": "none"}, "notes_on_the_results": {"notes": ["Those differ slightly, which adds to the error of any difference between the runs, and can by itself fail a check.", "The cut breaks 20.8 Pr–Pr (3.59 to 3.84 Å), 16.6 Pr–C (2.62 to 2.77 Å) and 8.3 Pr–B (2.96 Å) bonds per nm², besides 4.2 Pr–B (3.49 Å) contacts, for the two new faces together.", "The remaining notes are on the crystal's structure and ground state.", "Its volume ends 7% larger than in the measured structure from which it began, which is beyond the usual error."]}, "run_times": {"this_property": ["The learned potential PET-OMat, first guess at the structure, which DFT may not use (48 atoms): 14 s on 4 vCPUs (AMD EPYC).", "The learned potential PET-OMat, screening and relaxations of candidate slabs, 4 runs: from 3.1 min (at most 112 atoms, 1 face) to 19 min (at most 200 atoms, 8 faces) on 16 vCPUs (AMD EPYC), summing to 33 min.", "Our DFT code, r²SCAN relaxation in a fixed cell, 3 runs (cell with vacuum): from 59 s (48 atoms, 25 k-points, 7 steps) to 4.8 min (96 atoms, 15 k-points, 8 steps) on 16 vCPUs (Intel Xeon), summing to 8.0 min.", "Our DFT code, r²SCAN single point (48 atoms, 49 k-points, cell with vacuum): 2.1 min on 16 vCPUs (Intel Xeon).", "Our DFT code, r²SCAN single point, 5 runs: from 48 s (48 atoms, 294 k-points) to 4.7 min (96 atoms, 28 k-points, cell with vacuum) on 16 vCPUs (Intel Xeon), summing to 12 min.", "Together these used 15 vCPU-hours.", "These runs were for 3 cuts of its faces together."]}}